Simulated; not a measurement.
{"formula": "SrTiIrO6", "space_group": "P312", "property": "magnetic ground state among collinear orders", "method": {"name": "r²SCAN", "program": "dft", "known_error": "On insulators without a U in our tests, it told rightly whether a magnet has a net moment or is an antiferromagnet in 124 of 135, missed measured ordered moments by 0.4 μB on average, and gave an order to 9 of 22 that really have none. Its competing phases and elements may have used one too. Put on one zero, their energies agreed within 0.13 meV per atom in nine of ten, but about one magnetic run in fifty ended in another state."}, "notes": ["The moments are spins alone, and a site's is that within a sphere whose radius is about 0.4 of its atom's shortest bond. That holds only a third to three quarters of a 4d or 5d ion's spin.", "The values with spin–orbit coupling rest on a further run, with no atom moved and the spins started along c. All the others leave it out.", "With spin–orbit coupling a gap in r²SCAN is usually too narrow, so it needn't be nearer the real one than the gap without.", "The magnetic orders were compared without spin–orbit coupling, which is strong on Ir, and can change which is lowest."], "caution": "Some of these results are doubtful; see the notes after them.", "values": {"magnetic_order": "antiferromagnetic", "net_moment_μB_per_formula_unit": 0.0, "site_moments_μB": {"Ir": [1.14, -1.14], "O": [0.17, -0.17]}, "with_spin_orbit": {"sizes_of_spin_moments_μB": {"Ir": 1.07, "O": 0.16}}, "without_it_on_the_same_k_points": {"sizes_of_spin_moments_μB": {"Ir": 1.14, "O": 0.17}}, "list_of_orders": [{"order": "the ground state's order (spins opposed in 2/3 of the Ir–Ir pairs at 5.15 Å and all at 5.38 Å)", "energy_meV_per_magnetic_atom": -35}, {"order": "spins opposed in 2/3 of the Ir–Ir pairs at 5.15 Å and half at 5.38 Å", "energy_meV_per_magnetic_atom": -34}, {"order": "spins opposed in 2/3 of the Ir–Ir pairs at 5.15 Å and none at 5.38 Å", "energy_meV_per_magnetic_atom": -31}, {"order": "spins opposed in none of the Ir–Ir pairs at 5.15 Å and all at 5.38 Å", "energy_meV_per_magnetic_atom": -9.1}, {"order": "parallel spins", "energy_meV_per_magnetic_atom": 0}]}, "structure": {"cell": {"a": 5.158, "c": 5.371}, "sites": [["Sr", "1a", 0, 0, 0], ["Ti", "1d", "1/3", "2/3", 0.5], ["Ir", "1f", "2/3", "1/3", 0.5], ["O", "6l", 0.3787, 0.0051, 0.6996]], "relaxed_in": "r²SCAN", "starting_structure": "a calculated one from the Alexandria database"}, "ground_state": {"method": "r²SCAN", "program": "dft", "energy_above_hull_meV_per_atom": 39}, "notes_on_the_results": {"notes": ["By their coarse meshes of k-points, the list's energies can be several meV off.", "The magnetic order is undecided, since the states that were compared may fill their orbitals differently. The values are for the one that ends lowest. Spins are opposed in 2/3 of the Ir–Ir pairs at 5.16 Å and in all at 5.37 Å. The spins form alternating (101) layers, 3.4 Å apart.", "This is the lowest state found from six collinear starts. The list's distances and energies, per Ir, are from rougher runs with fewer k-points, on the structure relaxed from parallel spins. With the two compared states relaxed and with the full k-points, this state lies 35 meV per Ir below parallel spins. The list leaves out the state without moments, which lies at +566.", "This order drops a symmetry axis through the Ir ions, whose partly filled d level can then take a filling of its orbitals that parallel spins may have missed. So its difference from parallel spins may not be a coupling of the spins, and the order is in doubt.", "Without a U, the gap in r²SCAN of a compound with moments on an open d shell can be several times too narrow."]}}